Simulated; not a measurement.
{"material": "amorphous SiO₂/largely crystalline HfO₂ with an oxide layer of 75% Ba and 25% Eu", "family": "dipole layers between amorphous silica and largely crystalline hafnia", "design": {"dopant": "Eu", "codopant": "Ba", "share": 75}, "added_cations_1e14_per_cm2": {"Ba": 5.44, "Eu": 1.81}, "method": "Learned potentials made this structure. NEP89 quenched the two films, and PET-MAD relaxed them, and then, with every mass set to 25 u, melted the middle of the stack at 5000 K, held it at 3200 K for 4.5 ps, cooled it to 1400 K in 9 ps and then to 100 K, and relaxed it. r²SCAN in VASP at 420 eV (PAW, Γ point, dipole correction) then relaxed it for up to 12 steps, towards 0.12 eV/Å. Atoms tagged 0 stayed where the potentials put them, and those tagged 2 moved as one body. A threshold shift is the vacuum step of a blank, which is the same stack with a layer of HfO₂, less this stack's. The learned potential is poor for open 4f shells, so it melted Y in place of Eu, and only the DFT relaxation tells the two apart. There Eu is trivalent, with its 4f electrons held in the core, so their levels are left out of the gap. Our DFT code has no PAW file of Eu, Gd or Yb with 4f in the core, so VASP calculated these cells. The undoped ones are our DFT code's.", "check_against_measurements": "This method missed its check: for six elements, differences between mean shifts were 0.32 V off, where 0.25 was allowed and predicting no change gives 0.44. That supports a large change's direction, and not its size. The other quantities are unchecked. No measured shift was compared for Ba. No measured shift was compared for Eu.", "limits": "There is no silicon channel, gate metal or fixed charge, and the layer was put at the interface by hand. The potentials have no explicit long-range electrostatics. PET-MAD's energies favour large dipoles more than r²SCAN's do, so it probably exaggerates differences between layers. The slab's free faces can set its gap. The melt's height is fixed by an assumed volume for each oxide, which the added thickness mostly repeats.", "note": "This is one small glass. Its step scatters from glass to glass by 0.6 to 1.2 V, depending on the layer, so only the mean of many is a prediction. A state's shares are of its weight inside VASP's PAW spheres, and another division would give other shares.", "zero_of_the_shifts": "The blank only adds HfO₂ to HfO₂, which should shift nothing, yet its vacuum step lies 0.26 ± 0.05 V from that of the stack with no layer, for an unknown cause. So the zero of these shifts is unsure by about that much, and those from the blank were mostly more negative than the measured ones.", "threshold_shift_of_all_cells_V": {"mean": -1.198, "standard_error": 0.086, "cells": 127, "mean_from_the_stack_with_no_layer": -0.934}, "r2SCAN": {"vacuum_step_hafnia_less_silica_eV": -0.464, "slab_gap_eV": 3.917, "highest_filled_state_shares": {"O": 0.92, "Si": 0.0, "Hf": 0.0, "Ba": 0.07, "Eu": 0.0}, "lowest_empty_state_shares": {"O": 0.5, "Si": 0.23, "Hf": 0.09, "Ba": 0.12, "Eu": 0.06}, "threshold_shift_V": -0.887, "largest_force_left_eV_per_angstrom": 0.097, "dopants": {"Ba": {"effective_coordination_number": 5.17, "oxygen_bond_angstrom": 2.73, "share_of_its_oxygens_on_Si": 0.73, "share_of_its_oxygens_on_Hf": 0.27}, "Eu": {"effective_coordination_number": 5.62, "oxygen_bond_angstrom": 2.306, "share_of_its_oxygens_on_Si": 0.08, "share_of_its_oxygens_on_Hf": 0.92}}, "Si_O_Si_bridges": 43, "oxygens_on_one_Si": 10, "O_O_bonds": 0}, "structure_from_the_learned_potentials": {"cell_angstrom": [10.5, 10.5, 30.0], "elements": "O O O O Si O O Si O Si O Si O O O O O Si Si O O Si Si Si O Si O O O Si O O O Si Si O O O Si O Si O O Si O Si O O Si O O O O O Si O O O O O O Si O Si Si O O O Si O O Si O O Hf O O O O O Hf O Hf Hf O O O Hf Hf O Hf Hf O O Hf Hf O O O O O O O O O Hf O O Hf Hf O O O O O O O Hf O O O Hf Hf Hf O Hf Hf O O O Hf O O O Hf O O O Hf O Hf O Hf O O O O O Ba O O O Ba Eu Ba Ba O O Eu Ba Ba", "tags": "11101010110011101010101001111111010100000111000000000001100111001111000111221212221211212222211111112212122121221211212111211122221221122111212211111111111111111", "positions_angstrom": [[2.764, 4.515, 14.675], [7.803, 8.375, 9.898], [4.371, 5.117, 12.607], [5.884, 2.443, 5.77], [1.504, 5.152, 10.299], [0.564, 1.267, 5.684], [9.396, 9.947, 11.494], [8.22, 1.629, 8.57], [8.578, 5.969, 9.682], [5.284, 5.234, 11.289], [4.979, 0.571, 7.535], [3.121, 4.092, 7.952], [8.843, 7.23, 11.99], [0.515, 9.011, 9.945], [3.495, 6.998, 14.23], [8.508, 2.124, 5.53], [1.511, 10.109, 12.17], [9.2, 8.319, 6.147], [1.442, 7.935, 9.237], [8.0, 7.351, 5.541], [7.057, 9.238, 12.369], [5.835, 0.018, 8.788], [3.788, 8.243, 15.353], [1.862, 1.843, 9.047], [3.276, 1.653, 5.901], [4.386, 7.691, 9.359], [8.659, 2.278, 10.016], [2.904, 4.896, 9.384], [9.031, 4.451, 11.707], [4.001, 5.435, 14.184], [0.874, 6.447, 9.512], [0.522, 3.779, 10.241], [7.012, 6.582, 7.818], [8.322, 5.811, 11.273], [3.934, 6.487, 6.439], [2.933, 8.143, 9.933], [9.583, 1.3, 7.766], [5.411, 6.386, 5.745], [4.66, 1.943, 6.719], [0.157, 7.94, 5.498], [6.974, 6.236, 6.216], [0.769, 1.161, 10.105], [5.596, 1.078, 10.022], [9.704, 3.101, 11.025], [1.915, 0.639, 7.955], [9.534, 1.0, 6.163], [1.792, 3.168, 8.084], [2.84, 7.321, 5.58], [8.152, 7.243, 8.778], [7.395, 0.229, 8.382], [2.162, 9.77, 5.694], [4.149, 7.168, 7.881], [7.429, 4.682, 5.898], [3.195, 5.057, 6.664], [1.643, 8.293, 6.077], [4.433, 1.804, 12.251], [4.966, 6.562, 10.357], [9.048, 9.944, 5.896], [7.467, 2.858, 7.811], [5.163, 8.921, 14.834], [5.235, 3.764, 10.567], [8.244, 8.744, 11.436], [4.41, 3.12, 7.808], [1.981, 0.748, 6.31], [4.649, 2.225, 10.729], [3.156, 2.086, 10.02], [5.302, 9.059, 9.282], [1.715, 5.443, 11.837], [7.337, 3.072, 6.203], [9.196, 7.953, 7.75], [1.437, 8.235, 7.674], [0.477, 10.275, 10.971], [5.801, 8.832, 18.722], [0.495, 8.616, 20.804], [2.223, 0.549, 24.075], [0.47, 6.948, 24.499], [9.474, 0.612, 18.435], [2.226, 9.796, 22.49], [5.493, 1.049, 18.647], [5.724, 9.803, 22.487], [9.222, 0.55, 24.073], [5.723, 7.276, 22.688], [0.453, 2.085, 18.873], [5.723, 0.553, 24.071], [6.996, 6.214, 17.328], [0.445, 0.649, 20.468], [5.723, 2.026, 22.681], [5.929, 4.732, 20.434], [7.474, 8.39, 22.971], [7.474, 4.507, 24.444], [5.723, 5.802, 24.076], [0.475, 3.135, 22.973], [3.974, 4.507, 24.447], [9.3, 3.349, 18.793], [7.26, 7.389, 19.002], [5.919, 4.421, 16.843], [2.509, 9.174, 15.032], [0.853, 6.237, 17.323], [2.089, 8.852, 18.693], [7.085, 2.96, 16.452], [0.473, 4.505, 24.444], [9.224, 7.271, 22.678], [9.217, 8.232, 18.765], [7.476, 6.95, 24.498], [2.604, 6.402, 19.513], [7.474, 3.14, 22.97], [2.223, 7.268, 22.684], [7.459, 8.583, 20.801], [3.972, 8.388, 22.974], [9.198, 4.456, 20.412], [7.474, 9.758, 24.446], [0.472, 9.755, 24.441], [7.478, 3.38, 20.916], [2.223, 2.018, 22.683], [2.017, 3.607, 18.878], [2.345, 1.063, 18.732], [3.971, 6.948, 24.503], [3.964, 7.767, 18.841], [9.224, 2.021, 22.683], [9.396, 9.299, 14.753], [3.976, 0.842, 20.65], [2.03, 4.76, 20.449], [3.973, 3.139, 22.972], [0.664, 7.318, 18.945], [3.949, 8.758, 20.703], [2.239, 10.171, 20.346], [2.223, 5.799, 24.076], [5.723, 4.554, 22.489], [3.972, 1.698, 24.499], [3.974, 9.757, 24.448], [3.976, 2.314, 18.98], [7.472, 1.7, 24.496], [9.221, 9.799, 22.488], [0.47, 3.334, 20.871], [5.721, 10.21, 20.292], [9.224, 4.548, 22.486], [0.473, 1.697, 24.502], [4.035, 3.581, 17.231], [9.258, 9.893, 20.223], [0.217, 5.819, 20.229], [9.223, 5.801, 24.07], [3.989, 3.716, 20.675], [0.474, 8.385, 22.97], [2.225, 4.547, 22.491], [5.321, 6.403, 19.537], [7.556, 0.572, 20.273], [7.73, 5.832, 20.189], [0.756, 2.424, 16.862], [8.38, 0.786, 13.715], [6.79, 5.623, 11.754], [5.349, 5.277, 15.058], [5.991, 3.652, 18.814], [2.046, 2.85, 12.799], [1.905, 4.296, 16.768], [0.633, 10.188, 16.447], [7.327, 7.664, 15.001], [10.064, 2.213, 12.305], [3.903, 7.596, 16.837], [7.552, 1.967, 18.431], [0.885, 7.766, 13.419], [4.356, 9.73, 12.494]]}, "structure_after_r2SCAN": {"cell_angstrom": [10.5, 10.5, 30.0], "elements": "O O O O Si O O Si O Si O Si O O O O O Si Si O O Si Si Si O Si O O O Si O O O Si Si O O O Si O Si O O Si O Si O O Si O O O O O Si O O O O O O Si O Si Si O O O Si O O Si O O Hf O O O O O Hf O Hf Hf O O O Hf Hf O Hf Hf O O Hf Hf O O O O O O O O O Hf O O Hf Hf O O O O O O O Hf O O O Hf Hf Hf O Hf Hf O O O Hf O O O Hf O O O Hf O Hf O Hf O O O O O Ba O O O Ba Eu Ba Ba O O Eu Ba Ba", "tags": "11101010110011101010101001111111010100000111000000000001100111001111000111221212221211212222211111112212122121221211212111211122221221122111212211111111111111111", "positions_angstrom": [[2.934, 4.686, 14.525], [7.813, 8.367, 9.902], [4.436, 5.1, 12.442], [5.884, 2.443, 5.77], [1.52, 5.147, 10.289], [0.564, 1.267, 5.684], [9.432, 9.97, 11.449], [8.22, 1.629, 8.57], [8.642, 5.97, 9.646], [5.386, 5.213, 11.165], [4.979, 0.571, 7.535], [3.121, 4.092, 7.952], [8.916, 7.238, 11.96], [0.563, 8.999, 9.968], [3.8, 7.123, 14.0], [8.508, 2.124, 5.53], [1.57, 10.148, 12.152], [9.2, 8.319, 6.147], [1.471, 7.925, 9.238], [8.0, 7.351, 5.541], [7.14, 9.241, 12.376], [5.835, 0.018, 8.788], [4.065, 8.306, 15.2], [1.862, 1.843, 9.047], [3.276, 1.653, 5.901], [4.414, 7.689, 9.348], [8.672, 2.284, 10.012], [2.927, 4.886, 9.387], [9.109, 4.455, 11.689], [4.201, 5.531, 14.001], [0.901, 6.432, 9.48], [0.557, 3.768, 10.218], [7.012, 6.582, 7.818], [8.408, 5.812, 11.242], [3.934, 6.487, 6.439], [2.962, 8.111, 9.942], [9.583, 1.3, 7.766], [5.411, 6.386, 5.745], [4.66, 1.943, 6.719], [0.157, 7.94, 5.498], [6.974, 6.236, 6.216], [0.762, 1.165, 10.08], [5.598, 1.056, 10.033], [9.747, 3.086, 11.012], [1.915, 0.639, 7.955], [9.534, 1.0, 6.163], [1.792, 3.168, 8.084], [2.84, 7.321, 5.58], [8.152, 7.243, 8.778], [7.395, 0.229, 8.382], [2.162, 9.77, 5.694], [4.149, 7.168, 7.881], [7.429, 4.682, 5.898], [3.195, 5.057, 6.664], [1.643, 8.293, 6.077], [4.46, 1.888, 12.228], [5.065, 6.545, 10.262], [9.048, 9.944, 5.896], [7.467, 2.858, 7.811], [5.44, 9.026, 14.763], [5.326, 3.745, 10.442], [8.308, 8.752, 11.422], [4.41, 3.12, 7.808], [1.981, 0.748, 6.31], [4.671, 2.248, 10.694], [3.176, 2.082, 9.996], [5.317, 9.056, 9.256], [1.721, 5.454, 11.824], [7.337, 3.072, 6.203], [9.196, 7.953, 7.75], [1.437, 8.235, 7.674], [0.514, 10.289, 10.968], [6.072, 8.933, 18.468], [0.793, 8.734, 20.543], [2.532, 0.678, 23.795], [0.779, 7.077, 24.219], [9.785, 0.715, 18.213], [2.535, 9.925, 22.211], [5.77, 1.154, 18.416], [6.032, 9.932, 22.207], [9.531, 0.679, 23.793], [6.032, 7.405, 22.408], [0.76, 2.179, 18.657], [6.032, 0.682, 23.792], [7.223, 6.297, 17.112], [0.749, 0.758, 20.226], [6.032, 2.155, 22.402], [6.243, 4.847, 20.176], [7.783, 8.519, 22.691], [7.782, 4.636, 24.164], [6.032, 5.931, 23.796], [0.783, 3.264, 22.693], [4.283, 4.636, 24.168], [9.666, 3.492, 18.535], [7.54, 7.503, 18.76], [6.162, 4.501, 16.599], [2.793, 9.246, 14.864], [1.015, 6.467, 17.043], [2.398, 8.952, 18.462], [7.333, 3.059, 16.185], [0.782, 4.634, 24.164], [9.532, 7.4, 22.398], [9.501, 8.346, 18.551], [7.785, 7.079, 24.218], [2.89, 6.466, 19.195], [7.783, 3.269, 22.69], [2.532, 7.397, 22.405], [7.749, 8.675, 20.538], [4.281, 8.517, 22.695], [9.513, 4.588, 20.152], [7.782, 9.887, 24.166], [0.78, 9.884, 24.162], [7.797, 3.491, 20.621], [2.532, 2.148, 22.404], [2.328, 3.663, 18.672], [2.632, 1.151, 18.471], [4.28, 7.077, 24.223], [4.255, 7.851, 18.626], [9.533, 2.15, 22.404], [9.628, 9.311, 14.615], [4.258, 0.955, 20.394], [2.334, 4.861, 20.198], [4.281, 3.268, 22.693], [0.948, 7.453, 18.717], [4.243, 8.87, 20.452], [2.539, 10.286, 20.091], [2.532, 5.928, 23.797], [6.031, 4.683, 22.209], [4.281, 1.828, 24.219], [4.283, 9.886, 24.168], [4.256, 2.42, 18.727], [7.781, 1.829, 24.217], [9.53, 9.928, 22.208], [0.774, 3.456, 20.615], [5.998, 10.314, 20.031], [9.533, 4.677, 22.207], [0.782, 1.826, 24.222], [4.301, 3.646, 16.977], [9.549, 9.995, 19.977], [0.536, 5.921, 19.954], [9.532, 5.93, 23.79], [4.296, 3.834, 20.417], [0.783, 8.514, 22.69], [2.534, 4.676, 22.212], [5.618, 6.536, 19.355], [7.842, 0.644, 20.036], [8.038, 5.925, 19.884], [1.03, 2.515, 16.629], [8.454, 0.794, 13.719], [6.87, 5.614, 11.682], [5.574, 5.343, 14.829], [6.235, 3.784, 18.552], [2.104, 2.92, 12.828], [2.105, 4.476, 16.591], [0.949, 10.285, 16.271], [7.556, 7.654, 14.8], [10.117, 2.199, 12.288], [4.136, 7.571, 16.64], [7.854, 2.103, 18.232], [1.042, 7.791, 13.388], [4.436, 9.805, 12.475]]}, "run_times": ["melt and quench of 2 cells with the learned potential PET-MAD, 64 runs (161 atoms): 1,944 to 5,264 s each on 4 vCPUs (AMD EPYC, Intel Xeon).", "r²SCAN relaxation in VASP, 128 runs (161 atoms): 1,142 to 6,429 s each on 16 vCPUs (AMD EPYC, Intel Xeon).", "HSE06 single point in VASP, 4 runs (161 atoms): 1,401 to 2,580 s each on 16 vCPUs (AMD EPYC)."]}